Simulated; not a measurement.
{"formula": "SmO(OH)", "space_group": "P2_1/m", "property": "effective masses", "method": {"name": "r²SCAN without spin–orbit coupling or phonons, as the bare bands' conductivity masses, averaged over each edge's carriers at 300 K", "program": "Our DFT code and BoltzTraP2 26.3.1", "known_error": "We have no test with 4f electrons in the core, and in our tests against HSE06 with spin–orbit coupling, r²SCAN's mean masses were 8% off for the electrons of 12 semiconductors and 13% off for the holes of nine, which were mostly too light."}, "notes": ["A carrier's mass is the harmonic mean over directions.", "The distance to the next band is the least at one k-point, among the states within 0.1 eV of the edge.", "Real 4f levels, which are left out, can lie within the gap, and then take the place of a band edge.", "Coordinates of k are in the reciprocal axes of the conventional cell.", "The remaining notes are on the crystal's structure and ground state.", "Sm is calculated as trivalent, with its 4f electrons held in the core, so their moment and levels are left out. Its PAW file is pslibrary's, regenerated with an added f projector that was set by agreement with VASP.", "Sm's empty 4f level may really lie below the conduction band, and narrow the gap.", "The gap in r²SCAN is usually too narrow, unless a real 4f level lies inside it."], "values": {"electron_mass_mₑ": 0.49, "electron_masses_by_direction_mₑ": {"along b": 0.4, "at 2° from the normal to the bc plane": 0.51, "at 2° from c": 0.59}, "electron_density_of_states_mass_mₑ": 0.48, "effective_density_of_conduction_states_at_300_K_per_cm3": 8.4e+18, "conduction_bottom_at": "Γ", "distance_to_the_next_conduction_band_eV": 0.5, "hole_mass_mₑ": 2.0, "hole_masses_by_direction_mₑ": {"along a": 1.4, "along b": 1.6, "normal to the ab plane": 6.1}, "hole_density_of_states_mass_mₑ": 2.2, "effective_density_of_valence_states_at_300_K_per_cm3": 8.4e+19, "valence_top_at": "zone-boundary point k = (0, 0, 0.5)", "distance_to_the_next_valence_band_eV": 0.34}, "structure": {"cell": {"a": 4.376, "b": 3.759, "c": 6.148, "beta": 108.68}, "sites": [["Sm", "2e", 0.1667, 0.25, 0.3095], ["O", "2e", 0.7362, 0.25, 0.4542], ["O", "2e", 0.7469, 0.25, 0.9388], ["H", "2e", 0.5219, 0.25, 0.9258]], "relaxed_in": "r²SCAN", "starting_structure": "a calculated one from the Materials Project"}, "ground_state": {"method": "r²SCAN", "program": "our DFT code", "energy_above_hull_meV_per_atom": 0, "magnetic_order_without_4f_moments": "none"}, "run_times": {"this_property": ["Our DFT code, r²SCAN single point with band energies, 2 runs (8 atoms, 90 k-points): 10 s (bands at 264 k-points) and 12 s (bands at 162 k-points) on 4 vCPUs (Intel Xeon).", "Our DFT code, r²SCAN single point with band energies, 3 runs (8 atoms, 90 k-points): from 5 s (bands at 294 k-points) to 7 s (bands at 320 k-points) on 16 vCPUs (Intel Xeon), summing to 18 s.", "BoltzTraP2, band interpolation and Boltzmann transport (8 atoms, 3 bands, 684 irreducible k-points): 11 s on 4 vCPUs (AMD EPYC).", "Together these used 7.0 vCPU-minutes."]}}